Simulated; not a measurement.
{"formula": "Sc4RhPdGa2", "space_group": "R-3m", "property": "electric field gradients and quadrupole couplings", "method": {"name": "r²SCAN", "program": "our DFT code", "known_error": "In our tests on 74 crystals, 83 quadrupole couplings of various elements lay typically 10% from the measured ones, and within 25% four times in five, though small ones can be far off."}, "notes": ["The gradients are for atoms at rest. Vzz is the tensor's principal value of largest size. A coupling is the size of eQVzz/h, for the isotope's tabulated quadrupole moment Q (Stone, IAEA, INDC(NDS)-0833, 2021). A site's number counts its element's sites in the structure's order.", "The gradient at Pd is what is left of large parts that cancel. In our repeats of gradients over 0.3 × 10²¹ V/m² that passed our other checks, our DFT code's and VASP's sizes differed by over a quarter at 3 of 36 sites of Pd and 12 of 55 of Pt."], "caution": "Some of these results are doubtful; see the notes after them.", "structure": {"cell": {"a": 4.674, "c": 22.881}, "sites": [["Sc", "6c", 0, 0, 0.1234], ["Sc", "6c", 0, 0, 0.3737], ["Rh", "3a", 0, 0, 0], ["Pd", "3b", 0, 0, 0.5], ["Ga", "6c", 0, 0, 0.2493]], "relaxed_in": "r²SCAN", "starting_structure": "a calculated one from the Alexandria database"}, "values": {"sites": {"Sc1": {"Vzz_1e21_V_per_m2": -0.37, "asymmetry": 0.0, "isotope": "45Sc", "quadrupole_coupling_size_MHz": 1.95, "highest_NQR_line_MHz": 0.417}, "Sc2": {"Vzz_1e21_V_per_m2": 0.41, "asymmetry": 0.0, "isotope": "45Sc", "quadrupole_coupling_size_MHz": 2.16, "highest_NQR_line_MHz": 0.462}, "Rh": {"Vzz_1e21_V_per_m2": 0.78, "asymmetry": 0.0}, "Pd": {"Vzz_1e21_V_per_m2": -0.64, "asymmetry": 0.0, "isotope": "105Pd", "quadrupole_coupling_size_MHz": 10.2, "highest_NQR_line_MHz": 3.06}, "Ga": {"Vzz_1e21_V_per_m2": 0.2, "asymmetry": 0.0, "Vzz_axis": "along c (towards a neighbouring Sc)", "isotope": "69Ga", "quadrupole_coupling_size_MHz": 0.834, "highest_NQR_line_MHz": 0.417}}}, "ground_state": {"method": "r²SCAN", "program": "our DFT code", "energy_above_hull_meV_per_atom": 38, "magnetic_order": "none"}, "notes_on_the_results": {"notes": ["At Ga, a coarser mesh of k-points changes the gradient by 13%.", "By Löwdin's projections, Ga's p orbital along the axis of Vzz holds 0.95 electrons, and the two across it 0.96 each on average. These counts move charge from anions to cations, so they compare only between sites with like neighbours, and to about 0.03 electron. In our tests an imbalance of under 0.2 electron followed the gradient poorly.", "At Sc1, Sc2, Rh and Pd, a coarser mesh of k-points may change the gradient by up to a quarter, or by 0.04 × 10²¹ V/m² where it is small."]}, "run_times": {"this_property": ["Our DFT code, r²SCAN single point with electric field gradients (8 atoms, 2,916 k-points): 12 s on 16 vCPUs (AMD EPYC).", "Our DFT code, r²SCAN single point with electric field gradients (8 atoms, 1,372 k-points): 28 s on 4 vCPUs (AMD EPYC).", "Our DFT code, r²SCAN single point (8 atoms, 784 k-points): 26 s on 4 vCPUs (AMD EPYC).", "Together these used 6.8 vCPU-minutes."]}}